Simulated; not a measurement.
{"step": "Ru(cymene)(tmm)* + O* → Ru(cymene)* + CH2C(CH2)CH2O*", "covered_by": "O*, 8 in the cell, or 5.0 a nm²", "abbreviations": {"tmm": "trimethylenemethane, C4H6", "cymene": "p-cymene, C10H14"}, "face": "Ru(0001)", "about": "Part of a network of reactions for the thermal atomic layer deposition of Ru on itself. The slab was cut from the crystal at rev-vdW-DF2's lattice (a = 2.711, c = 4.276 Å), and is 6.4 Å thick, with its lowest 50% of atoms held. In rev-vdW-DF2's tests of this slab with Cl, CO and an adatom, a finer k-mesh than the energies' moved an energy of adsorption by up to 0.01 eV (0.5%), a wider cell (where the site was the same) by 0.01 eV (0.6%), and more held layers by 0.07 eV (3.3%), where the percentages are of those energies' mean size.", "method": "Plane-wave PAW DFT in our DFT code. rev-vdW-DF2 made the structures and vibrations, from starts that learned potentials proposed, and r²SCAN+rVV10, optB88-vdW and RPBE are single points on those structures. optB88-vdW is close kin to rev-vdW-DF2, so their agreement shows little. RPBE has no dispersion, so it binds large fragments too weakly, to the slab and to each other. A star marks what is adsorbed. Energies are electronic, with no zero-point energy unless they say so. PET-MAD ran with D3 dispersion. The slab is Ru100, with its lowest 50 atoms held, in a cell of 1.59 nm² by 27.5 Å, with a dipole correction. Its k-mesh is 2×2 shifted for structures and 3×3 shifted for energies, which are extrapolated from a Gaussian smearing of 0.2 eV. Each energy had a search for lower electronic states. rev-vdW-DF2's also tested for a magnet, and the other methods have spin only where it found one. In a bond or a structure the slab's atoms are marked (s) and the layer's (l), and z is from the slab's highest atom under the layer alone. Atoms count as bonded within 1.22 times the sum of their covalent radii plus 0.1 Å, and hollows of different stacking aren't told apart. Wavenumbers are with the slab held still, so by the reduced mass the stretch of a bond to one of its atoms is too low, by up to about half where that atom is much the lighter. The layer is held still too, so the stretch of a heavy atom's bond to one of its light atoms can be several times too low. The layer's copies are spectators, and whatever the equation names is added to them. Every structure has that same count, which stay whole on the slab but are arranged anew, and its energy is taken against the layer alone, as its own search arranged it, which needn't be the lowest way. What is added can squeeze the spectators into the rest of a small cell, which can cost more than on a wide face at this coverage. Only a metal atom that is added, bare or in a complex, may bond to spectators, and not if one of its ligands is their like. Any other bond to one counts as another species, and so as another step. Whether such a layer would form, or last at a process's temperature, isn't tested here. Each reactant and product is at its lowest found, in a cell of its own with the whole layer. But Ru(cymene)(tmm)* was sought by landing the free molecule, so a lower form may lie behind a barrier. A path may pass through such a form, and the values still count from the given one.", "the_layer_alone_in_rev-vdW-DF2": {"copies_by_their_bonds": {"O to 3 Ru": 8}}, "search": "The learned potential PET-MAD began 64 scans, and refined the lowest. DFT tried 2 of its lowest paths, and a lower one may exist. Moves between sites, of the spectators too, are taken to be faster than the step.", "known_errors": ["Against 15 barriers of small molecules on Ru, Rh, Ir and NiAl, derived from measurements (three are those of functionals that match molecular beams, one of them RPBE), the mean absolute error was 0.41 eV (46% of the mean size) in rev-vdW-DF2, 0.50 (55%) in r²SCAN+rVV10, 0.35 (39%) in optB88-vdW and 0.16 (18%) in RPBE. On average rev-vdW-DF2 put the 7 from the gas 0.56 eV (77%) too low, the 5 splittings on the surface 0.29 eV (31%) too low and the 3 recombinations 0.28 eV (22%) too high. In rev-vdW-DF2, 29 differences between them of over 0.2 eV (0.87 on average) were 58% off, and 86% had the right sign. So rev-vdW-DF2 missed our pass mark (0.2 eV and 25%, with differences under 50% off and 85% right in sign). RPBE met it. Trends between faces are barely tested. No measured case had a halogen, a precursor or a large ligand, or was on Mo or a silicide.", "In all 26 whole reactions that were checked against tabulated enthalpies (of metal halides, carbonyls and RuO₄), all four methods put the way from the gaseous precursor to the film too far uphill, by a mean 1.6 to 1.9 eV a molecule (47% to 57% of the mean size). Their spread doesn't show this error, and how it's shared among the steps is unknown.", "That check is of clean faces. Among spectators only two values were checked, water's binding among O on Ru and CO's barrier to burning among O on Rh (with 0.44 of a layer, against the measured 0.5), and the mean absolute error was 0.18 eV (20% of the mean size) in rev-vdW-DF2, 0.33 (37%) in r²SCAN+rVV10, 0.18 (21%) in optB88-vdW and 0.27 (30%) in RPBE. These are too few for a pass.", "A lower arrangement may exist. A fragment that is no step's reactant has seldom had such a start.", "Of 161 random states and tops on covered faces, a search twice as long from another seed found one lower by over 0.1 eV for 29 (18%), by 1.12 eV at most, and only a higher one for 25. It found one for 1 of the 2 that had none.", "In 14 random cases with no spin in the narrower cells, VASP's r²SCAN+rVV10 gave the saddles' heights over their two ends within 0.008 eV of this program's on average (1.0% of their mean size), and 0.04 eV at worst."], "outcome": "The top is a saddle that was converged on DFT's forces, with a negative curvature along its mode. DFT relaxations from its two sides gave the structures before and after it. Those could stop at 0.05 eV/Å, so either may be a shelf and no true minimum. It's the highest point of a path of several stages, not all of which DFT followed. The reactants are still whole on both sides of this saddle, so it only changes how they're bound. ", "top_above_the_reactants_eV": {"covered": {"rev-vdW-DF2": 0.12, "r²SCAN+rVV10": 0.13, "optB88-vdW": 0.03, "RPBE": 0.09, "range": "0.10 eV, of values near zero (0.10 eV without RPBE)"}}, "rates": {"about": "By transition-state theory, at kT/h over the highest in free energy of the top and the two sides, with no tunnelling, diffusion or count of equivalent paths. Where two fragments meet, a constant is per site, and is to be multiplied by both coverages. The adsorbate's atoms vibrate harmonically on a rigid slab, with imaginary modes and those under 50 cm⁻¹ raised to that, which understates the entropy of what is loosely bound. They leave out the layer's own vibrations and the entropy of its arrangements. The products apart have no energy here, so no rise to them is counted.", "°C": [200, 300, 400], "forward": {"rev-vdW-DF2_zero_point_change_to_the_top_eV": -0.02, "rev-vdW-DF2_prefactor_over_the_top_at_300_°C_per_s": "9.4e+12", "log10_rate_constant_per_s": {"rev-vdW-DF2": [11.9, 12.1, 12.3], "r²SCAN+rVV10": [11.7, 12.0, 12.2], "optB88-vdW": [12.8, 12.8, 12.9], "RPBE": [12.2, 12.4, 12.5], "range": [1.1, 0.8, 0.7], "range_without_RPBE": [1.1, 0.8, 0.7]}}}, "in_rev-vdW-DF2": {"apart": {"Ru(cymene)(tmm)*": "Ru to 2 Ru; C to 2 Ru; H to 1 Ru", "O*": "O to 3 Ru"}, "along_the_path": {"before": {"eV_against_the_top_on_the_structures_mesh": -0.29, "parting_Ru1–C6_Å": 2.19, "forming_C9–O36_Å": 3.98, "bonded": "Ru to 2 Ru; C to 2 Ru; H to 1 Ru; O to 3 Ru"}, "top": {"eV_against_the_top_on_the_structures_mesh": 0.0, "parting_Ru1–C6_Å": 2.18, "forming_C9–O36_Å": 3.81, "bonded": "Ru to 2 Ru; C to 1 Ru; O to 3 Ru"}, "after": {"eV_against_the_top_on_the_structures_mesh": -0.52, "parting_Ru1–C6_Å": 2.15, "forming_C9–O36_Å": 3.33, "bonded": "Ru to 3 Ru; C to 1 Ru (×3); H to 1 Ru; O to 3 Ru"}}, "at_the_top": {"bonds_to_the_slab_Å": {"Ru1–Ru(s)": [2.86, 2.99], "C2–Ru(s)": [2.16], "O36–Ru(s)": [1.97, 2.01, 2.05]}, "own_bonds_Å": {"Ru1–C5": 2.34, "C2–C5": 1.47, "Ru1–C6": 2.18, "C5–C6": 1.43, "Ru1–C9": 2.2, "C5–C9": 1.43, "Ru1–C16": 2.31, "C12–C16": 1.5, "Ru1–C17": 2.35, "C16–C17": 1.41, "Ru1–C19": 2.37, "C17–C19": 1.42, "Ru1–C21": 2.41, "C19–C21": 1.42, "C21–C22": 1.51, "C22–C24": 1.53, "C22–C28": 1.54, "Ru1–C32": 2.33, "C21–C32": 1.41, "Ru1–C34": 2.27, "C16–C34": 1.43, "C32–C34": 1.41}, "bader_charge_e": -0.48, "bader_charges_e": {"Ru1": 0.5, "C2": -0.23, "C5": -0.03, "C6": -0.14, "C9": -0.13, "C12": 0.04, "C16": -0.03, "C17": -0.08, "C19": -0.13, "C21": -0.04, "C22": 0.07, "C24": 0.01, "C28": 0.03, "C32": -0.05, "C34": -0.08, "O36": -0.83}, "work_function_eV": {"the_layer_alone": 5.69, "with_it": 4.07}, "wavenumbers_cm-1": "83i 43 51 63 86 87 98 102 110 122 144 170 190 195 223 241 254 270 274 296 316 336 354 357 362 381 391 417 418 429 433 496 500 506 531 593 607 644 678 762 775 790 817 852 875 876 902 906 930 944 949 959 965 976 989 1004 1017 1033 1037 1069 1095 1096 1128 1149 1192 1198 1252 1272 1295 1305 1346 1350 1358 1367 1369 1371 1382 1423 1426 1431 1434 1437 1445 1451 1453 1473 1487 1534 2823 2880 2929 2931 2932 2944 2959 2980 2992 3002 3007 3009 3014 3020 3045 3066 3069 3091 3098 3133", "to_the_nearest_spectators_Å": ["H18–O(l) 2.23", "H18–O(l) 2.26", "H3–O(l) 2.55"], "structure_Å": "Ru1 0.00 0.00 2.56; C2 -1.94 -2.98 1.91; H3 -3.02 -2.99 2.12; H4 -1.53 -3.96 2.22; C5 -1.33 -1.92 2.72; C6 -2.01 -0.70 3.04; H7 -2.13 -0.42 4.09; H8 -2.89 -0.45 2.43; C9 -0.03 -2.08 3.28; H10 0.08 -1.98 4.36; H11 0.61 -2.87 2.85; C12 -1.77 2.41 4.32; H13 -1.60 3.22 5.04; H14 -2.21 2.84 3.42; H15 -2.48 1.71 4.77; C16 -0.46 1.75 4.00; C17 0.40 2.28 3.02; H18 0.08 3.17 2.48; C19 1.66 1.68 2.73; H20 2.33 2.18 2.03; C21 2.15 0.58 3.48; C22 3.56 0.07 3.30; H23 3.80 0.18 2.22; C24 3.76 -1.40 3.66; H25 3.65 -1.58 4.74; H26 3.05 -2.05 3.12; H27 4.77 -1.71 3.37; C28 4.53 0.98 4.08; H29 5.57 0.67 3.87; H30 4.35 0.90 5.16; H31 4.43 2.03 3.77; C32 1.30 0.09 4.50; H33 1.64 -0.76 5.09; C34 0.03 0.63 4.74; H35 -0.60 0.18 5.52; O36 1.33 -4.96 1.18; Ru(s) 0.07 -1.15 -0.05; Ru(s) -1.25 1.09 0.07; Ru(s) -1.39 -3.47 -0.12; Ru(s) -0.01 -5.85 -0.02; Ru(s) 1.36 -3.45 -0.08; Ru(s) 2.75 -5.84 0.00; O(l) -1.34 4.32 1.21; O(l) 1.49 4.37 1.18; O(l) -5.37 -2.82 1.14"}}, "notes": ["Some of the clean face's values are from a cell of another width.", "The clean face's top is no saddle.", "The two faces' tops are bound in unlike ways, so their difference includes a change of path.", "Where a top lies below the reactants or the products, the barrier is only the rise to the higher of those."], "run_times": ["a search for a fragment's layers with the learned potential PET-MAD (137 atoms): 3,325 s on 16 vCPUs (AMD EPYC).", "anneals by molecular dynamics, and relaxations with a learned potential, and not DFT (108 atoms): 91 s on one shared H100.", "relaxations with a learned potential, and not DFT (108 atoms): 1 s on one shared H100.", "rev-vdW-DF2 relaxation of a slab in our DFT code, 4 runs (108 atoms): 76 to 169 s each on 16 vCPUs (AMD EPYC).", "rev-vdW-DF2 single point on a slab in our DFT code, with a search for lower electronic states, 4 runs (108 to 144 atoms): 48 to 1,330 s each on 16 vCPUs (AMD EPYC, Intel Xeon).", "a search for a fragment's poses with the learned potential PET-MAD (135 atoms): 1,266 s on 16 vCPUs (AMD EPYC).", "a search for a step's saddles with the learned potential PET-MAD, 2 runs (136 to 144 atoms): 4,718 to 8,156 s each on 16 vCPUs (AMD EPYC, Intel Xeon).", "a search for a fragment's poses among spectators with the learned potential PET-MAD (143 atoms): 604 s on 16 vCPUs (AMD EPYC).", "rev-vdW-DF2 search for a saddle and its ends in our DFT code, with the learned potential PET-MAD choosing the steps (144 atoms): 21,186 s on 16 vCPUs (AMD EPYC).", "r²SCAN+rVV10 single point on a slab in our DFT code, with a search for lower electronic states, 2 runs (108 to 144 atoms): 284 to 741 s each on 16 vCPUs (AMD EPYC, Intel Xeon).", "optB88-vdW single point on a slab in our DFT code, with a search for lower electronic states, 2 runs (108 to 144 atoms): 93 to 481 s each on 16 vCPUs (AMD EPYC, Intel Xeon).", "RPBE single point on a slab in our DFT code, with a search for lower electronic states, 2 runs (108 to 144 atoms): 75 to 410 s each on 16 vCPUs (AMD EPYC, Intel Xeon).", "rev-vdW-DF2 force constants of an adsorbate by finite differences in our DFT code, 6 runs (144 atoms): 1,539 to 6,552 s each on 16 vCPUs (AMD EPYC, Intel Xeon)."]}